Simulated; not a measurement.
{"formula": "ScIn2F6", "space_group": "P-1", "property": "orbital make-up of the electronic states", "method": {"name": "r²SCAN, with Löwdin's projections of the states", "program": "our DFT code", "known_error": "In our tests on 61 crystals, our DFT code and VASP agreed within 0.05 eV on a centre and 1 point on a share nine times in ten, but another choice of orbitals often changes a share by 10 to 60% of itself, and typically moves a centre by 0.1 eV, or by 0.3 for an early metal's d and 0.7 for a metal's p."}, "notes": ["Our DFT code projects the states on free atoms' orbitals, made orthogonal by Löwdin's method, and our own script averages over energy, so counts and shares are approximate.", "A shell's centre is the mean energy of the middle 80% of its filled states, over all its element's atoms, and its marks are the means around their 10% and 90% points. Its count includes its share of the bonds, so a formally empty shell has one too.", "What a shell has below the lowest energy that is counted, as in the 2s bands of N, O and F, is left out, so its count can be short.", "Energies are from the Fermi level, and states are counted down to −12 eV, or −17 for In 5s. A shell may have gaps between its marks, so its centre is a mean and needn't be a level. Weight in a distant band can pull a mark far out, and the centre too.", "Densities of states are of both spins, and are converged to about 5%, except beside narrow peaks and in dips. Those at the Fermi level are averaged over about 0.1 eV, so beside a steep edge they take in its tail.", "The rest of the states lies in shells that aren't named, such as most elements' outer s, or in no orbital, as between the atoms. Most metals' empty p shells aren't projected on, so their neighbours' counts and shares take in part of that weight.", "The d shell of Sc is wide enough to take in part of the neighbours' states, so its weight in the filled states and at the Fermi level can be too high.", "These states are calculated without spin–orbit coupling, which would split In 5p."], "caution": "The crystal's structure or ground state is in some doubt; see the notes after the results.", "values": {"filled_shells": {"Sc 3d": {"electrons_per_atom": 1.0, "centre_eV": -6.04, "lower_mark_eV": -7.3, "upper_mark_eV": -4.7}, "In 5s": {"electrons_per_atom": 1.1, "centre_eV": -4.32, "lower_mark_eV": -7.9, "upper_mark_eV": -0.8}, "In 5p": {"electrons_per_atom": 0.9, "centre_eV": -4.2, "lower_mark_eV": -6.9, "upper_mark_eV": -0.8}, "F 2p": {"electrons_per_atom": 5.6, "centre_eV": -5.39, "lower_mark_eV": -6.9, "upper_mark_eV": -4.4}}, "states_at_the_fermi_level_per_eV_per_atom": 0.057, "mean_states_per_eV_per_atom_in_ranges_from_the_fermi_level": {"−1.5 to 0 eV": 0.074, "−0.3 to 0 eV": 0.058, "0 to 0.3 eV": 0.055, "0 to 1.5 eV": 0.057}, "shares_at_the_fermi_level_percent": {"In 5s": 44, "In 5p": 36, "F 2p": 14, "Sc 3d": 2, "the rest": 5}, "states_at_the_fermi_level_per_eV_per_atom_of_its_element": {"Sc 3d": 0.008, "In 5s": 0.11, "In 5p": 0.091, "F 2p": 0.012}}, "structure": {"cell": {"a": 4.938, "b": 5.501, "c": 5.555, "alpha": 83.46, "beta": 77.93, "gamma": 71.95}, "sites": [["Sc", "1a", 0, 0, 0], ["In", "2i", 0.3278, 0.369, 0.3968], ["F", "2i", 0.2391, 0.1515, 0.1526], ["F", "2i", 0.2441, 0.6501, 0.0762], ["F", "2i", 0.271, 0.9822, 0.6639]], "relaxed_in": "r²SCAN", "starting_structure": "a calculated one from the Alexandria database"}, "ground_state": {"method": "r²SCAN", "program": "our DFT code", "energy_above_hull_meV_per_atom": 57, "magnetic_order": "none"}, "notes_on_the_results": {"notes": ["Within 1.5 eV of the Fermi level the density of states, per eV and atom and averaged over about 0.1 eV, is highest (0.12) at −1.20 eV. It stays above half of that from −1.43 to −0.38 eV. Unaveraged, it is under 0.002, as in a gap or a very light band, from about −1.74 to −1.49 eV.", "The remaining notes are on the crystal's structure and ground state.", "The crystal's relaxation moved far from the starting structure.", "In our runs, under 1% of the halogen-rich crystals that began from a measured structure were metals without moments. So the real crystal may distort, split its valences or take moments, and have a gap, though HSE06 seldom opened one in such a metal's own structure."]}, "run_times": {"this_property": ["Our DFT code, r²SCAN single point with density of states (9 atoms, 392 k-points, 2,184-point k-mesh for the density of states): 36 s on 16 vCPUs (AMD EPYC)."]}}